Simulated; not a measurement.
{"formula": "Gd2YMg3Rh2Cu", "space_group": "Amm2", "property": "relaxed structure and formation energy", "method": {"name": "r²SCAN", "program": "dft", "known_error": "On alloys and other crystals with few anions or none in our tests, it missed measured formation enthalpies by 0.05 eV per atom and volumes by 1.5% on average. Its competing phases and elements may have used any of our builds. Put on one zero, their energies agreed within 0.13 meV per atom in nine of ten, but about one magnetic run in fifty ended in another state."}, "notes": ["A learned potential took the relaxation's first steps, and DFT finished it. No distortion of lower symmetry was looked for, except any that an order of spins or orbitals brings, so the crystal may be unstable against one.", "The hull is built from a list of measured and predicted phases of these elements, in the same method. Most of those were relaxed by a learned potential and then loosely by DFT, which in a few left the potential's cell as it was.", "In our tests the cohesive energies of 22 transition metals missed by 0.4 eV per atom on average, and a compound carries its elements' errors in proportion.", "The states at the Fermi level are averaged over about 0.1 eV.", "A label such as Mg1 counts that element's sites, in the structure's order.", "Our list of phases has no other structure of this formula, so none was compared.", "r²SCAN can choose the wrong magnetic order in a metal."], "structure": {"cell": {"a": 3.97, "b": 12.848, "c": 7.376}, "sites": [["Gd", "4d", 0, 0.2088, 0], ["Y", "2a", 0, 0, 0.3729], ["Mg", "2b", 0.5, 0, 0.0349], ["Mg", "4e", 0.5, 0.1208, 0.6677], ["Rh", "4e", 0.5, 0.1673, 0.2899], ["Cu", "2a", 0, 0, 0.7896]], "relaxed_in": "r²SCAN", "before_relaxation": {"source": "a calculated one from the Open Quantum Materials Database", "space_group": "Amm2", "cell": {"a": 3.954, "b": 12.915, "c": 7.427}, "sites": [["Gd", "4d", 0, 0.2086, 0], ["Y", "2a", 0, 0, 0.3759], ["Mg", "2b", 0.5, 0, 0.0391], ["Mg", "4e", 0.5, 0.1224, 0.668], ["Rh", "4e", 0.5, 0.1672, 0.2914], ["Cu", "2a", 0, 0, 0.7917]]}}, "values": {"formation_energy_eV_per_atom": -0.482, "energy_above_hull_meV_per_atom": 5, "cohesive_energy_eV_per_atom": 4.05, "band_gap_eV": 0.0, "states_at_fermi_level_per_eV_per_atom": 0.62, "unenhanced_sommerfeld_coefficient_mJ_per_K2_per_mol_of_atoms": 1.47, "density_g_per_cm3": 6.58, "volume_Å3_per_atom": 20.9, "magnetic_order": "ferromagnetic", "kind_of_order_is_decided_in_this_method": true, "net_moment_μB_per_formula_unit": 15.07, "dimensions_of_bonding": 3, "is_polar": true, "nearest_neighbours_Å": {"Mg–Cu": 2.68, "Mg–Rh": 2.85, "Gd–Rh": 2.97, "Y–Rh": 2.99}, "neighbours": {"Gd": "4 Rh (2 at 2.97 and 2 at 2.98 Å), 1 Cu at 3.10 Å and 6 Mg (2 at 3.20 and 4 at 3.35 Å)", "Y": "4 Rh at 2.99 Å, 1 Cu at 3.07 Å and 6 Mg (2 at 3.19 and 4 at 3.33 Å)", "Mg1": "2 Cu at 2.69 Å, 2 Rh at 2.86 Å, 2 Mg at 3.12 Å, 2 Y at 3.19 Å and 4 Gd at 3.35 Å", "Mg2": "2 Cu at 2.68 Å, 2 Rh at 2.85 and 2.87 Å, 2 Mg at 3.10 and 3.12 Å, 4 Gd (2 at 3.20 and 2 at 3.35 Å) and 2 Y at 3.33 Å", "Rh": "3 Mg (1 at 2.85, 1 at 2.86 and 1 at 2.87 Å), 4 Gd (2 at 2.97 and 2 at 2.98 Å) and 2 Y at 2.99 Å", "Cu": "6 Mg (4 at 2.68 and 2 at 2.69 Å), 1 Y at 3.07 Å and 2 Gd at 3.10 Å"}, "shortest_distances_of_other_pairs_Å": {"Gd–Gd": 3.84, "Gd–Y": 3.84, "Y–Y": 3.97, "Rh–Rh": 3.97, "Cu–Cu": 3.97}, "lowest_mixture_of_other_formulas": [{"formula": "GdMgRh", "space_group": "Pnma", "share_of_atoms": 0.354, "formation_energy_eV_per_atom": -0.623, "structure_is_by_analogy": true}, {"formula": "YMgRh", "space_group": "Pnma", "share_of_atoms": 0.312, "formation_energy_eV_per_atom": -0.664, "structure_is_by_analogy": true}, {"formula": "Gd2MgCu2", "space_group": "P4/mbm", "share_of_atoms": 0.208, "formation_energy_eV_per_atom": -0.189, "structure_is_by_analogy": true}, {"formula": "GdMg3", "space_group": "Pm-3m", "share_of_atoms": 0.083, "formation_energy_eV_per_atom": -0.118, "structure_is_by_analogy": true}, {"formula": "YMgCu4", "space_group": "F-43m", "share_of_atoms": 0.042, "formation_energy_eV_per_atom": -0.224, "structure_is_from": "the Materials Project"}], "energy_above_that_mixture_meV_per_atom": 5}, "notes_on_the_results": {"notes": ["The formation energy is relative to ferromagnetic hcp Gd, hcp Y (ferromagnetic in r²SCAN, unlike the real metal; the moments lower that metal by about 40 meV per Y atom), hcp Mg, fcc Rh and fcc Cu.", "The GdMg₃ in the mixture lies 18 meV per atom below a measured form, which is in space group Fm-3m (COD 1523327)."]}, "run_times": {"relaxation_and_ground_state": ["The learned potential PET-OMat, first guess at the structure, which DFT may not use (9 atoms): 7 s on 4 vCPUs (AMD EPYC).", "r²SCAN single point, 4 runs (9 atoms, spin-polarised): from 16 s (54 k-points) to 23 s (180 k-points, light settings) on 4 vCPUs (AMD EPYC), summing to 76 s.", "r²SCAN single point, 10 runs (spin-polarised): from 7 s (9 atoms, 180 k-points, light settings) to 46 s (9 atoms, 512 k-points) on 16 vCPUs, summing to 4.2 min.", "r²SCAN relaxation, 2 runs (9 atoms, spin-polarised): 25 s (224 k-points, 5 steps) and 67 s (480 k-points, 4 steps) on 16 vCPUs (Intel Xeon).", "r²SCAN single point with band energies (9 atoms, 512 k-points, bands at 211 k-points, spin-polarised): 87 s on 16 vCPUs (Intel Xeon).", "Together these used 2.0 vCPU-hours."]}}